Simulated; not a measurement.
{"formula": "Ca3Al2Sb4", "space_group": "Pnnm", "property": "electric field gradients and quadrupole couplings", "method": {"name": "r²SCAN+rVV10", "program": "dft", "known_error": "In our tests on 74 crystals, 83 quadrupole couplings of various elements lay typically 10% from the measured ones, and within 25% four times in five, though small ones can be far off."}, "notes": ["The gradients are for atoms at rest. Vzz is the tensor's principal value of largest size. A coupling is the size of eQVzz/h, for the isotope's tabulated quadrupole moment Q (Stone, IAEA, INDC(NDS)-0833, 2021). A site's number counts its element's sites in the structure's order.", "Spin–orbit coupling is left out, which can move the gradients at and beside Sb. In our tests it moved some heavy elements' by next to nothing, and Bi's in Bi₂Se₃ by over half.", "The remaining notes are on the crystal's structure and ground state.", "The ground state's two gaps alone don't show whether spin–orbit coupling has inverted the bands.", "With spin–orbit coupling a gap in r²SCAN+rVV10 is usually too narrow, unless the bands are inverted, so it needn't be nearer the real one than the gap without."], "caution": "Some of these results are doubtful; see the notes after them.", "structure": {"cell": {"a": 6.927, "b": 16.822, "c": 4.467}, "sites": [["Ca", "2a", 0, 0, 0], ["Ca", "4g", 0.2746, 0.1964, 0], ["Al", "4g", 0.1366, 0.4138, 0], ["Sb", "4g", 0.2385, 0.833, 0], ["Sb", "4g", 0.2437, 0.5679, 0]], "relaxed_in": "r²SCAN+rVV10", "starting_structure": "a calculated one from the Alexandria database"}, "values": {"sites": {"Ca1": {"Vzz_1e21_V_per_m2": 1.62, "asymmetry": 0.81, "isotope": "43Ca", "quadrupole_coupling_size_MHz": 1.6, "highest_NQR_line_MHz": 0.318}, "Ca2": {"Vzz_1e21_V_per_m2": 1.59, "asymmetry": 0.21, "isotope": "43Ca", "quadrupole_coupling_size_MHz": 1.57, "highest_NQR_line_MHz": 0.335}, "Al": {"Vzz_1e21_V_per_m2": -0.78, "asymmetry": 0.58, "isotope": "27Al", "quadrupole_coupling_size_MHz": 2.77, "highest_NQR_line_MHz": 0.787}, "Sb1": {"Vzz_1e21_V_per_m2": -13.9, "asymmetry": 0.99, "isotope": "121Sb", "quadrupole_coupling_size_MHz": 183, "highest_NQR_line_MHz": 48.4}, "Sb2": {"Vzz_1e21_V_per_m2": -19.5, "asymmetry": 0.53, "Vzz_axis": "along c", "isotope": "121Sb", "quadrupole_coupling_size_MHz": 256, "highest_NQR_line_MHz": 73.2}}}, "ground_state": {"method": "r²SCAN+rVV10", "program": "dft", "energy_above_hull_meV_per_atom": 4, "magnetic_order": "none"}, "notes_on_the_results": {"notes": ["By Löwdin's projections, Sb1's p orbital along the axis of Vzz holds 1.49 electrons, and the two across it 1.26 each on average; Sb2's p orbital along the axis of Vzz holds 1.49 electrons, and the two across it 1.24 each on average. These counts move charge from anions to cations, so they compare only between sites with like neighbours, and to about 0.03 electron. In our tests such counts followed large changes of a gradient, but not always those of about 10%.", "Where the asymmetry is near 1, Vzz's sign and axis say little.", "The remaining notes are on the crystal's structure and ground state.", "Learned potentials relaxed some other structures of this formula and put them higher, and DFT didn't calculate them, so one may still be lower.", "In r²SCAN+rVV10, a gap as narrow as this crystal's is often half the real one, or less."]}, "run_times": {"this_property": ["r²SCAN+rVV10 single point with electric field gradients (18 atoms, 84 k-points): 13 s on 16 vCPUs (AMD EPYC).", "r²SCAN+rVV10 single point (18 atoms, 84 k-points): 18 s on 16 vCPUs (AMD EPYC).", "Together these used 8.3 vCPU-minutes."]}}